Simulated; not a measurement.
{"formula": "Y2Si2O7", "space_group": "P2_1/m", "property": "electronic permittivity and Born charges", "method": {"name": "HSE06 perturbation theory, with the ions held, on the structure from r²SCAN", "program": "dft", "known_error": "In our tests of HSE06 on 19 crystals without moments, the electronic permittivity was typically 2% from the measured one, and at worst 35% too low."}, "notes": ["The indices and the reflectance, at normal incidence, hold well below the gap and above the vibrations, and the polarisability is by Clausius and Mossotti's relation. A single permittivity is a mean over directions, and the single index and the reflectance follow from the mean electronic permittivity. The principal indices are listed lowest first, and the birefringence is their spread.", "Tensors have x along a and y in the plane of a and b, and a Born tensor is that of the atom at its site's listed position, with a row for each direction of the field. An element's sites are numbered in the structure's order.", "The structure's stability wasn't tested in HSE06.", "The remaining notes are on the crystal's structure and ground state.", "The gap in r²SCAN is typically 20 to 30% too narrow, by our tests."], "caution": "The crystal's structure or ground state is in some doubt; see the notes after the results.", "structure": {"cell": {"a": 5.061, "b": 8.052, "c": 7.369, "beta": 106.94}, "sites": [["Y", "2a", 0, 0, 0], ["Y", "2d", 0.5, 0, 0.5], ["Si", "2e", 0.0246, 0.25, 0.6057], ["Si", "2e", 0.6011, 0.25, 0.1829], ["O", "2e", 0.3154, 0.25, 0.5568], ["O", "2e", 0.758, 0.25, 0.414], ["O", "2e", 0.819, 0.25, 0.0611], ["O", "4f", 0.0361, 0.58, 0.2982], ["O", "4f", 0.4223, 0.0822, 0.1703]], "relaxed_in": "r²SCAN", "starting_structure": "a calculated one from the Materials Project"}, "values": {"electronic_permittivity": 2.96, "refractive_index": 1.72, "principal_refractive_indices": [1.71, 1.726, 1.726], "birefringence": 0.016, "reflectance_below_the_gap": 0.07, "electronic_polarisability_Å3_per_formula_unit": 13.6, "electronic_permittivity_tensor": [[2.94, 0, 0.02], [0, 2.98, 0], [0.02, 0, 2.97]], "born_charges_e": [{"site": "Y1", "mean": 3.86, "tensor": [[3.6, -0.35, 0.3], [0, 3.59, 0.09], [0.3, 0.32, 4.39]]}, {"site": "Y2", "mean": 3.8, "tensor": [[3.62, -0.17, 0.1], [0.14, 4.11, -0.17], [0.11, -0.12, 3.66]]}, {"site": "Si1", "mean": 3.15, "tensor": [[3.44, 0, -0.06], [0, 3.2, 0], [-0.08, 0, 2.82]]}, {"site": "Si2", "mean": 3.16, "tensor": [[3.33, 0, -0.29], [0, 3.14, 0], [-0.31, 0, 3.02]]}, {"site": "O1", "mean": -2.03, "tensor": [[-2.54, 0, 0.42], [0, -2.37, 0], [0.33, 0, -1.19]]}, {"site": "O2", "mean": -2.0, "tensor": [[-1.73, 0, -0.53], [0, -1.63, 0], [-0.5, 0, -2.64]]}, {"site": "O3", "mean": -2.0, "tensor": [[-2.23, 0, 0.58], [0, -2.26, 0], [0.67, 0, -1.51]]}, {"site": "O4", "mean": -1.99, "tensor": [[-1.72, 0.29, 0.01], [0.42, -1.98, -0.43], [0.06, -0.42, -2.26]]}, {"site": "O5", "mean": -1.98, "tensor": [[-2.02, -0.53, -0.27], [-0.65, -1.91, 0.02], [-0.32, -0.08, -2.02]]}]}, "measured": ["Measured on Y2Si2O7 (phase not stated): refractive index 1.738 (at 589 nm, middle principal value).", "Measured on Y2Si2O7 (phase not stated): refractive index 1.744 (at 589 nm, greatest principal value)."], "ground_state": {"method": "r²SCAN", "program": "dft", "energy_above_hull_meV_per_atom": 33, "magnetic_order": "none"}, "notes_on_the_results": {"notes": ["The remaining notes are on the crystal's structure and ground state.", "The crystal lies 33 meV per atom above another structure of this formula, a measured one (COD 2013549) in space group C2/m."]}, "run_times": {"this_property": ["HSE06 single point (22 atoms, 12 k-points): 12 s on 16 vCPUs (AMD EPYC).", "HSE06 DFPT permittivity and Born charges with their ground state (22 atoms, 12 k-points): 4.9 min on 16 vCPUs (AMD EPYC).", "Together these used 81 vCPU-minutes."]}}